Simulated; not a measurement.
{"formula": "BaLaAuSeS2", "space_group": "Cmcm", "property": "refractive index and optical absorption", "method": {"name": "r²SCAN+rVV10 by independent particles, moved to HSE06's gap, without excitons, local fields, phonons or spin–orbit coupling", "program": "dft", "known_error": "In our tests on 54 crystals with direct gaps over 1.2 eV, it missed the refractive index measured below the gap by 3% on average, while Abbe numbers were about a quarter too high, and absorption near the edge was often only half the measured."}, "notes": ["If p, d or f levels of Au form a band edge, spin–orbit coupling mixes them, which can shrink the spread between polarisations. r²SCAN+rVV10 misplaces the f levels of La, so the transitions from or to them are unreliable.", "The onsets share the error of HSE06's gap. In our tests on 150 semiconductors to which it gave 1 to 4 eV, HSE06 missed the measured gap by 0.3 eV on average, and was up to about 1 eV too narrow in ionic ones.", "The remaining notes are on the crystal's structure and ground state.", "The gap in r²SCAN+rVV10 is typically 20 to 30% too narrow, by our tests."], "structure": {"cell": {"a": 4.231, "b": 13.939, "c": 10.941}, "sites": [["Ba", "4c", 0, 0.2414, 0.25], ["La", "4a", 0, 0, 0], ["Au", "4c", 0, 0.5334, 0.25], ["Se", "4c", 0, 0.9139, 0.25], ["S", "8f", 0, 0.3636, 0.5637]], "relaxed_in": "r²SCAN+rVV10", "starting_structure": "a calculated one from the Open Quantum Materials Database"}, "values": {"refractive_index_at_long_wavelengths": 2.56, "electronic_permittivity": 6.56, "refractive_index_at_589_nm": 2.77, "refractive_index_at_589_nm_by_polarisation": {"along a": 2.82, "along b": 2.72, "along c": 2.77}, "birefringence_at_long_wavelengths": 0.072, "birefringence_at_589_nm": 0.107, "abbe_number": null, "onset_of_direct_absorption_at_1_per_μm_eV": 2.6, "onset_above_band_gap_eV": 0.17, "onset_of_direct_absorption_at_10_per_μm_eV": 3.19, "direct_absorption_at_589_nm_per_μm": 0, "efficiency_of_an_ideal_solar_cell_0.5_μm_thick_by_direct_absorption_percent": 9.8}, "ground_state": {"method": "r²SCAN+rVV10", "program": "dft", "energy_above_hull_meV_per_atom": 44, "magnetic_order": "none"}, "notes_on_the_results": {"notes": ["Every transition is moved up by 0.49 eV, which makes the least direct gap 2.55 eV, as in HSE06. The band gap in HSE06 is 2.43 eV, and without phonons nothing is absorbed between the two.", "The transition across r²SCAN+rVV10's least direct gap, at Γ, is allowed: its Kane energy 2|p|²/m is 1.88 eV, as a mean over polarisations (5.6 along a, 0.00 along b and 0.00 along c). Another strong transition lies only 0.09 eV higher, and isn't counted.", "Some polarisation reaches 1 per μm at 2.56 eV, and at 2.80 eV all of them do, a spread of 0.25 eV. By axis, it is first reached at 2.56 eV along a, 2.80 eV along b and 2.64 eV along c.", "Up to 10 eV, the mean ε₂, smoothed, has peaks of 10 at 4.3 eV and 7.7 at 7.6 eV.", "The mean index rises by 0.2487 from 656 to 486 nm, for an Abbe number of 7.1, which doesn't count, since the crystal absorbs at or near those wavelengths.", "Sunlight (AM1.5G) offers 7.1 mA/cm² above the band gap of 2.43 eV, of which a film 500 nm thick on a mirror, with no reflection at its front, absorbs 5.0 by direct transitions. With only the radiative loss of a perfect absorber with that gap, a film's efficiency would be 9.8%."]}, "run_times": {"this_property": ["HSE06 single point with band energies (12 atoms, 48 k-points, bands at 2 k-points): 89 s on 16 vCPUs (Intel Xeon).", "r²SCAN+rVV10 single point with independent-particle optics, 2 runs (12 atoms, 81 k-points): 34 s (1 k-point for the optics, 56 empty bands) and 11 min (93 empty bands) on 4 vCPUs (AMD EPYC).", "Together these used 70 vCPU-minutes."]}}